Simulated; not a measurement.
{"formula": "CsYMnSe3", "space_group": "Cmcm", "property": "band gap", "method": {"name": "HSE06, without phonons or spin–orbit coupling", "program": "dft", "known_error": "In our tests on eight chalcogenides of divalent manganese, HSE06 missed the measured gap by 0.3 eV on average, and was about 1 eV too narrow in the one oxide."}, "notes": ["Whether the gap is direct is judged in the zone of the magnetic cell, which is twice as large as the crystal's primitive cell and folds its bands.", "Excitations within a partly filled d shell can absorb light far below this gap.", "The remaining notes are on the crystal's structure and ground state.", "r²SCAN+rVV10 can choose the wrong magnetic order, or give one to a crystal that really has none."], "values": {"band_gap_eV": 2.99, "gap_type": "indirect, but nearly direct", "least_direct_gap_eV": 3.02}, "structure": {"cell": {"a": 4.17, "b": 15.766, "c": 11.017}, "sites": [["Cs", "4c", 0, 0.2601, 0.25], ["Y", "4a", 0, 0, 0], ["Mn", "4c", 0, 0.5404, 0.25], ["Se", "4c", 0, 0.9468, 0.25], ["Se", "8f", 0, 0.3804, 0.5553]], "relaxed_in": "r²SCAN+rVV10", "starting_structure": "a calculated one from the Materials Project"}, "ground_state": {"method": "r²SCAN+rVV10", "program": "dft", "energy_above_hull_meV_per_atom": 0, "band_gap_eV": 2.11, "magnetic_order": "antiferromagnetic"}, "run_times": {"this_property": ["HSE06 single point with band energies (24 atoms, 12 k-points, bands at 9 k-points, spin-polarised): 2.0 min on 32 vCPUs (Intel Xeon)."]}}